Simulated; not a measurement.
{"material": "Sb(0001) on CaCO₃(10−14) (calcite structure)", "family": "metal films on oxides and halides", "design": {"metal": "Sb(0001)", "substrate": "CaCO3(10-14)"}, "interface": "Sb(0001) on CaCO₃(10−14) (calcite structure)", "metal_structure": "α-arsenic", "model": "A clean film on a clean face, at 0 K. It is strained to a common cell with at least six of its atoms to a layer, and never to a smaller one or a multiple of that, even where the two lattices match, so it usually meets the face at many different sites. The work of adhesion is the work to part them, or twice the metal's surface energy if that is less. The contact angle follows from it by the Young–Dupré equation.", "method": "r²SCAN+rVV10 with PAW at 450 eV, in the DFT code. The learned potential PET-MAD searched for the face's reconstruction and the film's placing, and DFT relaxed the lowest that it found, with the ceramic's lower half held and the film's outer layers rigid. There is no dipole correction. Each material's crystal and surface energy, and an insulator's band edges, were calculated once beforehand, and aren't among this design's timed runs.", "check_against_measurements": {"summary": "The work of adhesion was compared with published wetting, mostly read at second hand (Harding 1970, Ogino 1973, Li 1992, Gladkikh 2015, and others). Nearly all is of liquid drops, whose works were divided by 0.78, the median ratio of the liquids' measured tensions to the calculated surface energies. On 46 pairs, changes were 0.73 J/m² off, against 0.84 for predicting none, but changes of substrate alone were no better than predicting none, and Fe, Co and Ni on silica came out about 1 J/m² too low. So the least change is supported only for a change of metal. A single contact angle, fitted to all pairs, does better, at 0.60. Pairs that reacted in the laboratory were left out, though some are allowed here, such as Ti on MgO. The angle was not scored, and the height and the barrier are unchecked. Three pairs that were found later, on Y₂O₃ and BaTiO₃, were missed by 0.4 to 0.6 J/m², and leave those figures nearly as they are. Only 16 of the listed crystals were compared, so the rest are unchecked, as are films of Sb, Bi and compounds.", "properties": {"work of adhesion": {"bar": "missed, with an error in a change of 0.73 J/m² where at most 0.45 was allowed, and 73% of signs right where 80% were needed", "least_change_taken_as_resolved": "0.8 J/m²"}}, "failed": {"a work of adhesion's change between two substrates": "an error in a change of 0.68 J/m², against a bar of 0.45 and 0.60 for predicting no change"}}, "known_limit": "The work to part is the strained film's, while the metal's surface energy is the unstrained one. The contact angle, the cap on the work of adhesion and any interface energy therefore mix the two, and may be biased where the strain changes the film's area by over 5%, as it does in this cell. The size of that bias wasn't calculated.", "warnings": ["To fit the cell, the film is strained by over 7% in one direction, far more than a thick film would hold. The work to part is that strained film's, while the metal's surface energy, which sets the contact angle and caps the work of adhesion, is the unstrained one."], "work_of_adhesion_J_per_m2": 0.27, "work_to_part_J_per_m2": 0.27, "work_to_part_before_sides_relax_J_per_m2": 0.28, "work_to_part_by_PET_MAD_J_per_m2": 0.11, "given_back_as_sides_relax_J_per_m2": {"film": 0.01, "ceramic": 0.01}, "contact_angle_degrees": 96, "metal_surface_energy_J_per_m2": 0.3, "ceramic_surface_energy_mean_of_both_faces_J_per_m2": 0.64, "first_layer_above_highest_ceramic_atom_angstrom": 2.85, "first_layer_to_nearest_ceramic_atom": {"Sb–O": {"least_angstrom": 3.35, "mean_angstrom": 3.46, "film_atoms": 8, "film_atoms_near_the_least": 8, "near_means_within_angstrom": 0.35}, "Sb–Ca": {"least_angstrom": 3.61, "mean_angstrom": 4.02, "film_atoms": 8, "film_atoms_near_the_least": 2, "near_means_within_angstrom": 0.35}, "Sb–C": {"least_angstrom": 3.84, "mean_angstrom": 4.06, "film_atoms": 8, "film_atoms_near_the_least": 6, "near_means_within_angstrom": 0.35}}, "in_the_top_angstrom_of_a_cell_of_the_bare_face": "4 O, 2 C and 2 Ca", "area_angstrom2": 120.4, "film_principal_strains": [-0.0007, -0.0714], "angle_as_laid_between_film_shortest_in_plane_bond_and_face_shortest_repeat_degrees": 28.2, "k_mesh": [3, 2, 1], "electron_barrier_with_HSE06_edges_eV": 3.85, "ceramic_HSE06_gap_on_its_mesh_eV": 7.19, "barrier_range_over_the_middle_atoms_eV": 0.4, "barrier_definition": "The bulk's HSE06 conduction edge, lined up on the electrostatic potential at the slab's middle atoms, less the slab's r²SCAN+rVV10 Fermi level. The range is the span of those atoms' line-ups. That span is between single sites of a thin, relaxed slab, and isn't the mean's error. In 173 test designs the innermost atoms alone moved the mean by at most about 0.25 eV.", "bulk_HSE06_and_r2SCAN_edges_seconds_on_16_CPUs": 52, "crystals": ["CaCO₃ is indexed in R-3c, with a = 4.994 Å, c = 16.799 Å, as DFT relaxed it. It started from the Crystallography Open Database's entry 9000965, which PET-MAD relaxed first.", "Sb is indexed in R-3m, with a = 4.328 Å, c = 11.344 Å, as DFT relaxed it. It started from the Crystallography Open Database's entry 9009655, which PET-MAD relaxed first."], "structure_relaxed_by_PET_MAD": {"cell_angstrom": [[-6.827, -4.242, 0.0], [7.906, -12.725, 0.0], [0.0, 0.0, 30.849]], "elements": ["O", "O", "O", "O", "O", "O", "Ca", "Ca", "Ca", "C", "C", "C", "C", "C", "C", "O", "O", "O", "Ca", "Ca", "Ca", "O", "O", "O", "O", "O", "O", "O", "O", "O", "O", "O", "O", "O", "O", "O", "Ca", "Ca", "Ca", "C", "C", "C", "C", "C", "C", "O", "O", "O", "Ca", "Ca", "Ca", "O", "O", "O", "O", "O", "O", "O", "O", "O", "O", "O", "O", "O", "O", "O", "Ca", "Ca", "Ca", "C", "C", "C", "C", "C", "C", "O", "O", "O", "Ca", "Ca", "Ca", "O", "O", "O", "O", "O", "O", "O", "O", "O", "Sb", "Sb", "Sb", "Sb", "Sb", "Sb", "Sb", "Sb", "Sb", "Sb", "Sb", "Sb", "Sb", "Sb", "Sb", "Sb", "Sb", "Sb", "Sb", "Sb", "Sb", "Sb", "Sb", "Sb", "Sb", "Sb", "Sb", "Sb", "Sb", "Sb", "Sb", "Sb", "Sb", "Sb", "Sb", "Sb", "Sb", "Sb", "Sb", "Sb", "Sb", "Sb", "Sb", "Sb", "Sb", "Sb", "Sb", "Sb"], "positions_angstrom": [[-0.38, -8.112, 5.501], [-3.015, -3.87, 5.501], [2.256, -12.354, 5.501], [3.876, -7.35, 5.5], [1.241, -3.108, 5.5], [6.512, -11.592, 5.5], [0.221, -11.637, 6.257], [-2.414, -7.395, 6.257], [-5.049, -3.153, 6.257], [-2.728, -10.549, 6.18], [-5.363, -6.307, 6.18], [-0.093, -14.79, 6.18], [0.654, -8.376, 6.18], [-1.981, -4.134, 6.18], [3.29, -12.618, 6.18], [-3.488, -9.5, 6.097], [-6.123, -5.259, 6.097], [-0.853, -13.742, 6.097], [3.62, -9.492, 6.256], [0.985, -5.25, 6.256], [6.255, -13.734, 6.256], [1.256, -9.523, 6.095], [-1.379, -5.281, 6.095], [3.892, -13.764, 6.095], [-1.699, -10.497, 6.98], [-4.334, -6.256, 6.98], [0.937, -14.739, 6.98], [1.159, -7.477, 6.979], [-1.476, -3.235, 6.979], [3.794, -11.718, 6.979], [3.626, -8.748, 8.45], [0.991, -4.506, 8.45], [6.261, -12.989, 8.45], [-1.745, -7.721, 8.451], [-4.381, -3.479, 8.451], [0.89, -11.963, 8.451], [1.618, -7.813, 9.227], [-1.018, -3.572, 9.227], [4.253, -12.055, 9.227], [1.229, -10.995, 9.227], [-1.407, -6.753, 9.227], [-4.042, -2.511, 9.227], [4.642, -8.874, 9.227], [2.007, -4.632, 9.227], [-0.628, -0.39, 9.227], [0.55, -9.902, 9.227], [-2.085, -5.661, 9.227], [3.185, -14.144, 9.227], [-1.796, -9.934, 9.227], [-4.431, -5.692, 9.227], [0.839, -14.176, 9.227], [2.686, -5.724, 9.227], [0.05, -1.483, 9.227], [5.321, -9.966, 9.227], [-0.393, -6.858, 10.011], [-3.035, -2.653, 10.008], [2.246, -11.116, 10.005], [-1.843, -12.149, 10.004], [-4.502, -7.908, 10.008], [0.805, -16.401, 10.011], [-1.893, -9.171, 11.507], [-4.58, -5.617, 11.588], [0.781, -13.471, 11.449], [2.227, -8.165, 11.455], [-0.988, -3.739, 11.584], [4.867, -12.457, 11.509], [-1.205, -12.492, 12.214], [-3.887, -8.144, 12.205], [1.586, -16.733, 12.225], [2.632, -7.203, 12.226], [-0.253, -3.072, 12.43], [5.307, -11.481, 12.248], [-0.82, -9.231, 12.24], [-3.656, -5.22, 12.418], [1.811, -13.521, 12.235], [1.99, -6.077, 12.213], [-0.59, -1.858, 12.697], [4.596, -10.396, 12.33], [2.212, -10.38, 12.216], [-0.353, -6.011, 12.234], [-2.98, -1.976, 12.195], [-0.167, -10.352, 12.297], [-2.709, -6.041, 12.709], [2.551, -14.586, 12.23], [3.636, -7.372, 12.984], [0.724, -3.675, 12.982], [6.406, -11.588, 12.875], [-0.42, -8.214, 12.887], [-3.778, -4.061, 12.935], [2.075, -12.546, 13.004], [-1.125, -21.158, 15.838], [6.472, -29.695, 15.792], [2.827, -27.512, 15.784], [2.535, -23.266, 15.779], [2.274, -19.01, 15.843], [3.087, -31.796, 15.788], [6.257, -25.438, 15.79], [-0.927, -25.392, 15.766], [-0.113, -18.998, 17.432], [7.52, -27.521, 17.359], [3.848, -25.353, 17.343], [3.547, -21.12, 17.407], [-3.513, -21.107, 17.431], [4.085, -29.613, 17.368], [0.415, -27.473, 17.322], [0.15, -23.268, 17.38], [-2.317, -23.081, 20.057], [-2.586, -18.839, 20.057], [1.636, -29.443, 20.057], [1.366, -25.202, 20.057], [1.097, -20.96, 20.057], [0.827, -16.718, 20.057], [5.05, -27.322, 20.057], [4.78, -23.081, 20.057], [-1.269, -20.96, 21.568], [6.368, -29.443, 21.568], [2.684, -27.322, 21.568], [2.414, -23.081, 21.568], [2.145, -18.839, 21.568], [2.954, -31.564, 21.568], [6.098, -25.202, 21.568], [-0.999, -25.202, 21.568], [-0.221, -18.839, 23.839], [7.416, -27.322, 23.839], [3.732, -25.202, 23.839], [3.463, -20.96, 23.839], [-3.634, -20.96, 23.839], [4.002, -29.443, 23.839], [0.318, -27.322, 23.839], [0.049, -23.081, 23.839], [-2.317, -23.081, 25.349], [-2.586, -18.839, 25.349], [1.636, -29.443, 25.349], [1.366, -25.202, 25.349], [1.097, -20.96, 25.349], [0.827, -16.718, 25.349], [5.05, -27.322, 25.349], [4.78, -23.081, 25.349]]}, "structure_relaxed_by_DFT": {"cell_angstrom": [[-6.827, -4.242, 0.0], [7.906, -12.725, 0.0], [0.0, 0.0, 30.849]], "elements": ["O", "O", "O", "O", "O", "O", "Ca", "Ca", "Ca", "C", "C", "C", "C", "C", "C", "O", "O", "O", "Ca", "Ca", "Ca", "O", "O", "O", "O", "O", "O", "O", "O", "O", "O", "O", "O", "O", "O", "O", "Ca", "Ca", "Ca", "C", "C", "C", "C", "C", "C", "O", "O", "O", "Ca", "Ca", "Ca", "O", "O", "O", "O", "O", "O", "O", "O", "O", "O", "O", "O", "O", "O", "O", "Ca", "Ca", "Ca", "C", "C", "C", "C", "C", "C", "O", "O", "O", "Ca", "Ca", "Ca", "O", "O", "O", "O", "O", "O", "O", "O", "O", "Sb", "Sb", "Sb", "Sb", "Sb", "Sb", "Sb", "Sb", "Sb", "Sb", "Sb", "Sb", "Sb", "Sb", "Sb", "Sb", "Sb", "Sb", "Sb", "Sb", "Sb", "Sb", "Sb", "Sb", "Sb", "Sb", "Sb", "Sb", "Sb", "Sb", "Sb", "Sb", "Sb", "Sb", "Sb", "Sb", "Sb", "Sb", "Sb", "Sb", "Sb", "Sb", "Sb", "Sb", "Sb", "Sb", "Sb", "Sb"], "positions_angstrom": [[-0.38, -8.112, 5.501], [-3.015, -3.87, 5.501], [2.256, -12.354, 5.501], [3.876, -7.35, 5.5], [1.241, -3.108, 5.5], [6.512, -11.592, 5.5], [0.221, -11.637, 6.257], [-2.414, -7.395, 6.257], [-5.049, -3.153, 6.257], [-2.728, -10.549, 6.18], [-5.363, -6.307, 6.18], [-0.093, -14.79, 6.18], [0.654, -8.376, 6.18], [-1.981, -4.134, 6.18], [3.29, -12.618, 6.18], [-3.488, -9.5, 6.097], [-6.123, -5.259, 6.097], [-0.853, -13.742, 6.097], [3.62, -9.492, 6.256], [0.985, -5.25, 6.256], [6.255, -13.734, 6.256], [1.256, -9.523, 6.095], [-1.379, -5.281, 6.095], [3.892, -13.764, 6.095], [-1.699, -10.497, 6.98], [-4.334, -6.256, 6.98], [0.937, -14.739, 6.98], [1.159, -7.477, 6.979], [-1.476, -3.235, 6.979], [3.794, -11.718, 6.979], [3.626, -8.748, 8.45], [0.991, -4.506, 8.45], [6.261, -12.989, 8.45], [-1.745, -7.721, 8.451], [-4.381, -3.479, 8.451], [0.89, -11.963, 8.451], [1.618, -7.813, 9.227], [-1.018, -3.572, 9.227], [4.253, -12.055, 9.227], [1.229, -10.995, 9.227], [-1.407, -6.753, 9.227], [-4.042, -2.511, 9.227], [4.642, -8.874, 9.227], [2.007, -4.632, 9.227], [-0.628, -0.39, 9.227], [0.55, -9.902, 9.227], [-2.085, -5.661, 9.227], [3.185, -14.144, 9.227], [-1.796, -9.934, 9.227], [-4.431, -5.692, 9.227], [0.839, -14.176, 9.227], [2.686, -5.724, 9.227], [0.05, -1.483, 9.227], [5.321, -9.966, 9.227], [-0.39, -6.856, 10.007], [-3.032, -2.653, 10.005], [2.249, -11.115, 10.0], [-1.843, -12.147, 10.002], [-4.501, -7.906, 10.005], [0.807, -16.4, 10.008], [-1.892, -9.162, 11.473], [-4.581, -5.604, 11.558], [0.783, -13.452, 11.417], [2.229, -8.169, 11.432], [-0.983, -3.748, 11.556], [4.88, -12.466, 11.478], [-1.195, -12.501, 12.219], [-3.877, -8.147, 12.207], [1.587, -16.729, 12.245], [2.642, -7.207, 12.2], [-0.246, -3.074, 12.396], [5.306, -11.472, 12.205], [-0.819, -9.231, 12.208], [-3.655, -5.212, 12.388], [1.815, -13.509, 12.203], [2.003, -6.078, 12.179], [-0.584, -1.86, 12.656], [4.581, -10.394, 12.263], [2.205, -10.37, 12.217], [-0.344, -6.007, 12.247], [-2.988, -1.969, 12.202], [-0.173, -10.358, 12.254], [-2.707, -6.034, 12.669], [2.55, -14.578, 12.188], [3.64, -7.382, 12.962], [0.73, -3.681, 12.948], [6.4, -11.557, 12.839], [-0.416, -8.221, 12.861], [-3.782, -4.056, 12.913], [2.08, -12.538, 12.975], [-1.107, -21.144, 15.874], [6.48, -29.714, 15.826], [2.834, -27.509, 15.791], [2.521, -23.273, 15.803], [2.289, -18.992, 15.875], [3.091, -31.815, 15.825], [6.273, -25.44, 15.797], [-0.942, -25.404, 15.796], [-0.093, -18.999, 17.462], [7.519, -27.538, 17.373], [3.864, -25.353, 17.341], [3.536, -21.134, 17.419], [-3.494, -21.106, 17.462], [4.082, -29.623, 17.372], [0.427, -27.481, 17.328], [0.147, -23.287, 17.394], [-2.316, -23.079, 19.998], [-2.586, -18.838, 19.998], [1.637, -29.442, 19.998], [1.368, -25.2, 19.998], [1.098, -20.958, 19.998], [0.828, -16.717, 19.998], [5.051, -27.321, 19.998], [4.781, -23.079, 19.998], [-1.268, -20.959, 21.508], [6.368, -29.442, 21.508], [2.685, -27.321, 21.508], [2.416, -23.079, 21.508], [2.146, -18.838, 21.508], [2.955, -31.563, 21.508], [6.099, -25.2, 21.508], [-0.998, -25.2, 21.508], [-0.22, -18.838, 23.779], [7.416, -27.321, 23.779], [3.733, -25.2, 23.779], [3.464, -20.959, 23.779], [-3.634, -20.959, 23.779], [4.003, -29.442, 23.779], [0.32, -27.321, 23.779], [0.05, -23.079, 23.779], [-2.316, -23.079, 25.29], [-2.586, -18.838, 25.29], [1.637, -29.442, 25.29], [1.368, -25.2, 25.29], [1.098, -20.958, 25.29], [0.828, -16.717, 25.29], [5.051, -27.321, 25.29], [4.781, -23.079, 25.29]]}, "run_times": ["search of a film's placings with PET-MAD (138 atoms): 145 s on 16 vCPUs (AMD EPYC).", "r²SCAN+rVV10 relaxation of a slab, 5 runs (48 to 138 atoms): 76 to 208 s each on 16 vCPUs (AMD EPYC, Intel Xeon).", "r²SCAN+rVV10 levels of a slab (138 atoms): 134 s on 16 vCPUs (Intel Xeon)."]}